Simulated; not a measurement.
{"formula": "Ti3Ga", "space_group": "Pmmn", "property": "relaxed structure and formation energy", "method": {"name": "r²SCAN", "program": "dft", "known_error": "On alloys and other crystals with few anions or none in our tests, it missed measured formation enthalpies by 0.05 eV per atom and volumes by 1.5% on average. Its competing phases and elements may have used any of our builds. Put on one zero, their energies agreed within 0.13 meV per atom in nine of ten, but about one magnetic run in fifty ended in another state."}, "notes": ["A learned potential took the relaxation's first steps, and DFT finished it. No distortion of lower symmetry was looked for, except any that an order of spins or orbitals brings, so the crystal may be unstable against one.", "The hull is built from a list of measured and predicted phases of these elements, in the same method. Most of those were relaxed by a learned potential and then loosely by DFT, which in a few left the potential's cell as it was.", "In our tests the cohesive energies of 22 transition metals missed by 0.4 eV per atom on average, and a compound carries its elements' errors in proportion.", "The states at the Fermi level are averaged over about 0.1 eV.", "A label such as Ti1 counts that element's sites, in the structure's order.", "The formation energy is relative to ω-Ti (lower in r²SCAN than its usual form) and α-Ga."], "caution": "Some of these results are doubtful; see the notes after them.", "values": {"formation_energy_eV_per_atom": -0.342, "energy_above_hull_meV_per_atom": 3, "cohesive_energy_eV_per_atom": 4.57, "band_gap_eV": 0.0, "states_at_fermi_level_per_eV_per_atom": 0.67, "unenhanced_sommerfeld_coefficient_mJ_per_K2_per_mol_of_atoms": 1.57, "density_g_per_cm3": 5.45, "volume_Å3_per_atom": 16.26, "magnetic_order": "antiferromagnetic", "kind_of_order_is_decided_in_this_method": true, "net_moment_μB_per_formula_unit": 0.0, "dimensions_of_bonding": 3, "is_polar": false, "nearest_neighbours_Å": {"Ti–Ti": 2.69, "Ti–Ga": 2.74}, "neighbours": {"Ti1": "4 Ga (2 at 2.74 and 2 at 2.77 Å) and 8 Ti (2 at 2.83, 4 at 2.93 and 2 at 2.96 Å) [anticuboctahedron]", "Ti2": "8 Ti at 2.69 to 2.96 Å and 4 Ga (3 at 2.85 and 1 at 2.99 Å) [anticuboctahedron]", "Ga": "12 Ti at 2.74 to 2.99 Å [anticuboctahedron]"}, "shortest_distances_of_other_pairs_Å": {"Ga–Ga": 3.96}, "lowest_mixture_of_other_formulas": [{"formula": "Ti2Ga", "space_group": "P6_3/mmc", "share_of_atoms": 0.75, "formation_energy_eV_per_atom": -0.46, "structure_is_from": "the Materials Project"}, {"formula": "Ti", "share_of_atoms": 0.25}], "energy_above_that_mixture_meV_per_atom": 3}, "measured": ["Measured on Ti3Ga (P63/mmc): volume 16.54 Å³/atom (diffraction)."], "structure": {"origin_choice": 2, "cell": {"a": 4.63, "b": 5.472, "c": 5.135}, "sites": [["Ti", "2a", 0.25, 0.25, 0.1333], ["Ti", "4e", 0.25, 0.0039, 0.6475], ["Ga", "2b", 0.25, 0.75, 0.1639]], "relaxed_in": "r²SCAN", "before_relaxation": {"source": "a calculated one from the Open Quantum Materials Database", "space_group": "Pmmn", "origin_choice": 2, "cell": {"a": 4.634, "b": 5.479, "c": 5.117}, "sites": [["Ti", "2a", 0.25, 0.25, 0.1372], ["Ti", "4e", 0.25, 0.0025, 0.6494], ["Ga", "2b", 0.25, 0.75, 0.1646]]}}, "notes_on_the_results": {"notes": ["Another structure of this formula, a measured one (COD 1523233) in space group P6_3/mmc, lies 4 meV per atom below the crystal, which counts as a tie, and has nearly the same volume.", "DFT often gives a metal weak moments that the real one lacks, so this one's may not be real."]}, "run_times": {"relaxation_and_ground_state": ["The learned potential PET-MAD, first guess at the structure, which DFT may not use (8 atoms): 12 s on 4 vCPUs (AMD EPYC).", "r²SCAN single point, 19 runs (8 atoms): from 10 s (240 k-points, light settings) to 1.8 min (240 k-points, spin-polarised, light settings) on 4 vCPUs (Intel Xeon), summing to 16 min.", "r²SCAN single point, 15 runs (spin-polarised): from 6 s (16 atoms, 120 k-points, light settings) to 54 s (8 atoms, 672 k-points) on 16 vCPUs, summing to 4.7 min.", "r²SCAN relaxation, 4 runs (5 steps): from 9 s (8 atoms, 300 k-points, spin-polarised) to 77 s (16 atoms, 336 k-points, spin-polarised) on 16 vCPUs, summing to 2.9 min.", "r²SCAN single point with band energies (16 atoms, 336 k-points, bands at 258 k-points, spin-polarised): 41 s on 16 vCPUs (AMD EPYC).", "Together these used 3.2 vCPU-hours."]}}